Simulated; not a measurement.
{"formula": "TlScGa2Br6", "space_group": "R3", "property": "band gap", "method": {"name": "HSE06, without phonons or spin–orbit coupling, but for the values that name the coupling", "program": "dft", "known_error": "In our tests on 150 semiconductors to which it gave 1 to 4 eV, HSE06 missed the measured gap by 0.3 eV on average, and was up to about 1 eV too narrow in ionic ones."}, "notes": ["The change that spin–orbit coupling makes to the gap is from HSE06 made self-consistent with it.", "In our tests on five halides of Tl or Pb, HSE06's gap with the coupling was 0.4 to 1.0 eV narrower than the measured one.", "Coordinates of k are in the reciprocal axes of the conventional cell."], "values": {"band_gap_eV": 2.94, "gap_type": "indirect", "valence_top_at": "Γ", "conduction_bottom_at": "zone-boundary point k = (0.5, 0, 0.5)", "least_direct_gap_eV": 3.12, "least_direct_gap_at": "Γ", "band_gap_with_spin_orbit_eV": 2.86, "least_direct_gap_with_spin_orbit_eV": 3.1}, "structure": {"cell": {"a": 7.601, "c": 19.821}, "sites": [["Tl", "3a", 0, 0, 0], ["Sc", "3a", 0, 0, 0.489], ["Ga", "3a", 0, 0, 0.2929], ["Ga", "3a", 0, 0, 0.8095], ["Br", "9b", 0.0201, 0.7309, 0.4056], ["Br", "9b", 0.0157, 0.2957, 0.5621]], "relaxed_in": "r²SCAN+rVV10", "starting_structure": "a calculated one from the Alexandria database"}, "ground_state": {"method": "r²SCAN+rVV10", "program": "dft", "energy_above_hull_meV_per_atom": 122, "band_gap_eV": 2.27, "band_gap_with_spin_orbit_eV": 2.22, "magnetic_order": "none"}, "run_times": {"this_property": ["HSE06 single point with band energies, 2 runs (10 atoms): 10 s (16 k-points, bands at 1 k-point) and 63 s (3×3×3 k-mesh, bands at 3 k-points) on 16 vCPUs (Intel Xeon).", "HSE06+SOC single point with band energies (10 atoms, 16 k-points, bands at 1 k-point): 2.6 min on 16 vCPUs (Intel Xeon).", "Together these used 62 vCPU-minutes."]}}